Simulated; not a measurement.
{"formula": "Ca3Ga2Si4", "space_group": "C2/m", "property": "plasma frequency and Fermi velocity", "method": {"name": "r²SCAN", "program": "The DFT code and BoltzTraP2 26.3.1", "known_error": "In our tests on 28 metals, its plasma frequencies missed the measured ones by 13% in the median and were mostly too high, most of all in the magnets Fe and FeSn, at 1.7 and 2.6 times the measured."}, "notes": ["BoltzTraP2 interpolated the bands from 771 irreducible k-points. The sums over the Fermi surface are at 300 K, without spin–orbit coupling. The plasma frequency is Drude's, unscreened. All electrons are taken to have one mean free path λ, which isn't calculated. Correlations that make electrons heavier are left out."], "values": {"plasma_frequency_eV": 4.22, "rms_fermi_velocity_1e5_m_per_s": 6.44, "resistivity_times_mean_free_path_1e-16_ohm_m2": 19.1, "lowest_plasma_frequency_eV": 2.63, "highest_plasma_frequency_eV": 5.29, "resistivity_times_mean_free_path_along_best_axis_1e-16_ohm_m2": 12.8, "resistivity_times_mean_free_path_along_worst_axis_1e-16_ohm_m2": 39.7}, "structure": {"cell": {"a": 11.205, "b": 4.118, "c": 8.247, "beta": 96.74}, "sites": [["Ca", "2a", 0, 0, 0], ["Ca", "4i", 0.3327, 0, 0.3298], ["Ga", "4i", 0.3967, 0, 0.729], ["Si", "4i", 0.0645, 0, 0.3988], ["Si", "4i", 0.2769, 0, 0.9477]], "relaxed_in": "r²SCAN", "starting_structure": "a calculated one from the Alexandria database"}, "ground_state": {"method": "r²SCAN", "program": "dft", "energy_above_hull_meV_per_atom": 30, "magnetic_order": "none"}, "notes_on_the_results": {"notes": ["The plasma frequency is 5.29 eV along b, 4.30 at 24° from [10−1] and 2.63 at 7° from [101], with a root mean square of 4.22. On their own k-mesh, these sums have 0.34 states per eV and atom at the Fermi level.", "The resistivity times λ is 12.8 × 10⁻¹⁶ Ω m² along b, 18.5 at 24° from c and 39.7 at 7° from [101], with a harmonic mean of 19.1."]}, "run_times": {"this_property": ["r²SCAN single point with band energies, 5 runs (9 atoms, 240 k-points): from 8 s (bands at 124 k-points) to 21 s (bands at 320 k-points) on 16 vCPUs (AMD EPYC), summing to 76 s.", "BoltzTraP2, band interpolation and Boltzmann transport, 3 runs (9 atoms, 6 bands): from 6 s (124 irreducible k-points) to 7 s (771 irreducible k-points) on 4 vCPUs (AMD EPYC), summing to 19 s.", "Together these used 22 vCPU-minutes."]}}